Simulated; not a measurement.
{"formula": "K8BaSe6", "space_group": "I-42m", "property": "band gap", "method": {"name": "HSE06, without phonons or spin–orbit coupling", "program": "dft", "known_error": "In our tests HSE06 closed several narrow gaps, of up to 0.3 eV, and an optical one of 0.75 eV. A zero can also be false where the real crystal has a lower symmetry."}, "notes": ["The calculation keeps the crystal's symmetry, so it could miss a gap that needs orbitals or charges to order, or atoms to pair."], "structure": {"cell": {"a": 12.957, "c": 5.593}, "sites": [["K", "16j", 0.0898, 0.2797, 0.2612], ["Ba", "2a", 0, 0, 0], ["Se", "4c", 0, 0.5, 0], ["Se", "8i", 0.1552, 0.1552, 0.7586]], "relaxed_in": "r²SCAN+rVV10", "starting_structure": "a guess, made by putting other elements into a structure that a learned potential had relaxed, and scaling its cell"}, "values": {"band_gap_eV": 0.0}, "ground_state": {"method": "r²SCAN+rVV10", "program": "dft", "energy_above_hull_meV_per_atom": 27, "band_gap_eV": 0.0, "magnetic_order": "none"}, "run_times": {"this_property": ["HSE06 single point with band energies (15 atoms, 45 k-points, bands at 6 k-points): 82 s on 16 vCPUs (Intel Xeon)."]}}